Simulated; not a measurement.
{"formula": "Al2TeSe2", "space_group": "I4_1md", "property": "point defect", "of": {"defect": "Si on Al's site"}, "method": {"name": "HSE06 supercell at one k-point, with the atoms held where r²SCAN+rVV10 left them after a search in PBEsol, and corrected for its size", "program": "VASP 6.6.1, with our DFT code for the band gap and the permittivities, and pydefect 0.10.1 for the correction"}, "notes": ["Charges from +1 to −1 were calculated, in a supercell of 50 atoms whose images lie 10.7 Å apart. There, at one mean-value k-point, away from Γ, VASP relaxed twelve defect structures with PBEsol, and then, with r²SCAN+rVV10, the best at each charge that the defect held. A relaxation stops, often at its first step in the second functional, once it is predicted to gain under 4 meV more in the first or 8 meV in the second, and that gain is counted. One that runs out of steps may have up to 50 meV left. The size correction (after Kumagai and Oba) uses a static permittivity of 6.8 to 8.1 by axis.", "Only the nearest neighbours are listed, so longer bonds may be left out.", "The remaining notes are on the crystal's structure and ground state.", "The gap in r²SCAN+rVV10 is typically 20 to 30% too narrow, by our tests.", "With spin–orbit coupling a gap in r²SCAN+rVV10 is usually too narrow, so it needn't be nearer the real one than the gap without."], "caution": "Some of these results are doubtful; see the notes after them.", "values": {"host_band_gap_eV": 3.29, "stable_charges": [1, -1], "transition_levels": [{"charges": "+1/-1", "above_valence_band_eV": 1.92, "below_conduction_band_eV": 1.36}]}, "structure": {"cell": {"a": 7.27, "c": 10.669}, "sites": [["Al", "8b", 0, 0.2213, 0], ["Te", "4a", 0, 0, 0.6017], ["Se", "8b", 0, 0.25, 0.2249]], "relaxed_in": "r²SCAN+rVV10", "starting_structure": "a calculated one, made by putting other elements into a structure from the Materials Project or the Crystallography Open Database and relaxing it with the learned potential PET-OMat"}, "ground_state": {"method": "r²SCAN+rVV10", "program": "our DFT code", "energy_above_hull_meV_per_atom": 0, "magnetic_order": "none"}, "notes_on_the_results": {"notes": ["VASP then ran HSE06 on three of the defect's structures and on the perfect cell, with the atoms held. Those are the states that were stable in r²SCAN or might become so, and the hybrid hasn't tested any other charge. The valence-band top is the perfect cell's highest level, moved by r²SCAN's step from its k-point to the true top, and the gap of 3.3 eV is HSE06's by our DFT code. These values leave out spin–orbit coupling, which narrows the ground state's gap by 0.12 eV.", "As the Fermi level rises through the gap, the defect's charge goes from +1 to −1. (+1/−1) lies 1.92 eV above the valence-band top and 1.36 eV below the conduction-band bottom. It takes more than one electron at once (negative U), and there the charge 0 lies 0.18 eV higher.", "Counting from the valence-band top, the study from r²SCAN+rVV10's energies, in the same gap, has (+1/−1) at 1.93 eV.", "At a charge of +1, it has 3 Se at 2.31 to 2.34 Å and 1 Te at 2.49 Å, where Al had 3 Se at 2.41 to 2.44 Å and 1 Te at 2.57 Å. At a charge of −1, it has 3 Se at 2.49 Å, where Al had 3 Se at 2.41 to 2.44 Å and 1 Te at 2.57 Å (of which 1 Te is now 3.55 Å away), and one Te atom has moved 1.1 Å away from the defect's site.", "HSE06 often makes so wide a gap too narrow, by a few tenths of an eV or, in the widest, by over 2 eV, so levels may lie further from one edge or both than is given, and one just inside the true gap may be missed."], "on_the_method": {"known_error": "Twenty donors' levels were 0.13 eV from measured ones on average, but the eight deeper than 0.1 eV were 0.3 off and the worst 1.2."}}, "run_times": {"this_property": ["Our DFT code, r²SCAN single point, 2 runs (10 atoms): 10 s (75 k-points) and 13 s (5×5×5 k-mesh) on 4 vCPUs (AMD EPYC).", "Our DFT code, r²SCAN single point with band energies, 2 runs (10 atoms, 75 k-points): 21 s (bands at 43 k-points) and 21 s (bands at 28 k-points) on 4 vCPUs (AMD EPYC).", "Our DFT code, HSE06 single point with band energies (10 atoms, 75 k-points, bands at 2 k-points): 1.7 min on 16 vCPUs (Intel Xeon).", "Our DFT code, r²SCAN single point with band energies (10 atoms, 75 k-points, bands at 4 k-points): 13 s on 4 vCPUs (Intel Xeon).", "Our DFT code, r²SCAN DFPT Γ-point phonons, permittivity and Born charges with their ground state (10 atoms, 75 k-points, further k-points of its own for the field's response): 65 s on 16 vCPUs (Intel Xeon).", "pydefect, finite-size charge corrections, 13 runs: 1 to 3 s each on 4 vCPUs (AMD EPYC), summing to 28 s.", "Its runs, timed or not, include those on the perfect crystal, and the semilocal search for the defect's structures."]}}